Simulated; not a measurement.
{"formula": "La2Zn6Ge3", "space_group": "P-62m", "property": "surface energy and work function", "of": {"face": "(1 0 -1 0)", "termination": "Ge, with La at 0.29 Å beneath it as cut"}, "method": {"name": "r²SCAN on a slab", "program": "dft", "known_error": "In our r²SCAN tests, work functions were 0.2 eV too low on average and up to 0.7 (37 faces of 16 crystals), and five elements' mean surface energies within 21% of measurement; compounds' are untested."}, "notes": ["The surface stress is rough: in our test on one face of a metal, it went from 0.8 to 1.9 N/m with the mesh and the thickness.", "The cut breaks 18.9 La–Zn (3.27 to 3.44 Å), 12.6 La–Ge (3.17 Å) and 6.3 Zn–Ge (2.56 Å) bonds per nm², for the two new faces together.", "The slab is bare and stoichiometric. A learned potential (PET-OMat) chose its cut and starting positions, from which r²SCAN relaxed it. A reconstruction may have been missed, and no other thickness was tried."], "structure": {"cell": {"a": 7.673, "c": 4.136}, "sites": [["La", "2c", "1/3", "2/3", 0], ["Zn", "3f", 0.1873, 0, 0], ["Zn", "3g", 0.7111, 0, 0.5], ["Ge", "3g", 0.377, 0, 0.5]], "relaxed_in": "r²SCAN", "starting_structure": "a measured one from the Crystallography Open Database", "slab": {"atoms": 22, "thickness_A": 13.3, "surface_cell": {"a": 4.14, "b": 7.67, "gamma": 90.0}}}, "values": {"surface_energy_J_per_m2": 1.11, "work_function_eV": 3.23, "tensile_surface_stress_averaged_over_directions_N_per_m": 0.2, "outer_atoms_move_out_from_slab_middle_A": {"Ge": 0.05}}, "ground_state": {"method": "r²SCAN", "program": "dft", "energy_above_hull_meV_per_atom": 0, "magnetic_order": "none"}, "run_times": {"this_property": ["The learned potential PET-OMat, first guess at the structure, which DFT may not use (11 atoms): 6 s on 4 vCPUs (Intel Xeon).", "The learned potential PET-OMat, screening and relaxations of candidate slabs, 3 runs (at most 112 atoms): from 24 s (1 face) to 5.5 min (11 faces) on 16 vCPUs (AMD EPYC), summing to 6.6 min.", "r²SCAN relaxation in a fixed cell, 4 runs (cell with vacuum): from 33 s (33 atoms, 25 k-points, 6 steps) to 9.1 min (88 atoms, 15 k-points, 8 steps) on 16 vCPUs (AMD EPYC), summing to 12 min.", "r²SCAN single point, 7 runs: from 37 s (33 atoms, 64 k-points, cell with vacuum) to 6.9 min (88 atoms, 28 k-points, cell with vacuum) on 16 vCPUs, summing to 15 min.", "r²SCAN single point (11 atoms, 1,024 k-points): 51 s on 4 vCPUs (AMD EPYC).", "Together these used 9.2 vCPU-hours.", "These runs were for 4 cuts of its faces together."]}}